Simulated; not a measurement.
{"formula": "AmOBr", "space_group": "P4/nmm", "property": "electric field gradients and quadrupole couplings", "method": {"name": "r²SCAN", "program": "dft", "known_error": "In our tests on 74 crystals, none a known magnet or with a U, 83 quadrupole couplings lay typically 10% from the measured ones, but small ones can be far off, and in four salts with nearly degenerate d orbitals Fe's Mössbauer splittings were mostly 1.6 to 3 times too large."}, "notes": ["The gradients are for atoms at rest. Vzz is the tensor's principal value of largest size. A coupling is the size of eQVzz/h, for the isotope's tabulated quadrupole moment Q (Stone, IAEA, INDC(NDS)-0833, 2021).", "Spin–orbit coupling is left out, which can move the gradients at and beside Am. In our tests it moved some heavy elements' by next to nothing, and Bi's in Bi₂Se₃ by over half.", "The gradients are those of the magnetic state, whose order, uneven filling of the orbitals or slight distortion can give a site a gradient or an asymmetry that the structure's symmetry forbids. Where it makes a site's atoms differ, the largest is given. An NQR line leaves out the hyperfine field of that order, which would split it.", "The remaining notes are on the crystal's structure and ground state.", "Nearly all the compounds of Am from which the hull is built are copies of like elements' compounds, so a missing competing phase is likelier than usual.", "A partly filled 5f shell has several states in r²SCAN, and a calculation can end in one that is up to 0.1 eV per atom above the lowest, with another gap and another ranking of the magnetic orders. In our tests against measurement, r²SCAN bound trivalent americium too weakly, by about 0.8 eV for each Am atom, and tetravalent by 0.4. So it can make americium divalent where it really isn't.", "The ground state's moments on americium are the spins alone, without the orbital moments that spin–orbit coupling brings. In trivalent americium, the usual kind, the orbital moment cancels the spin, so americium may really have no moment.", "r²SCAN can give a metal moments that are too large, or that the real one lacks, and can choose the wrong order."], "caution": "Some of these results are doubtful; see the notes after them.", "values": {"sites": {"Am": {"Vzz_1e21_V_per_m2": null}, "O": {"Vzz_1e21_V_per_m2": -1.01, "asymmetry": 0.0, "isotope": "17O", "quadrupole_coupling_size_MHz": 0.626, "highest_NQR_line_MHz": 0.188}, "Br": {"Vzz_1e21_V_per_m2": -6.33, "asymmetry": 0.0, "Vzz_axis": "along c", "isotope": "79Br", "quadrupole_coupling_size_MHz": 47.3, "highest_NQR_line_MHz": 23.6}}}, "structure": {"origin_choice": 2, "cell": {"a": 3.937, "c": 8.488}, "sites": [["Am", "2c", 0.25, 0.25, 0.1445], ["O", "2a", 0.75, 0.25, 0], ["Br", "2c", 0.25, 0.25, 0.6651]], "relaxed_in": "r²SCAN", "starting_structure": "a measured one from the Crystallography Open Database"}, "ground_state": {"method": "r²SCAN", "program": "dft", "energy_above_hull_meV_per_atom": 0, "magnetic_order": "ferromagnetic", "kind_of_order_is_decided_in_this_method": false}, "notes_on_the_results": {"notes": ["In 10²¹ V/m², Vzz comes out as +25.7 (asymmetry 0.00) at Am. That isn't given as a value, since the f shell may be partly filled, and this calculation can't be relied on for which of its orbitals are filled.", "By Löwdin's projections, Br's p orbital along the axis of Vzz holds 1.82 electrons, and the two across it 1.76 each on average. These counts move charge from anions to cations, so they compare only between sites with like neighbours, and to about 0.03 electron. In our tests an imbalance of under 0.2 electron followed the gradient poorly.", "At O, a coarser mesh of k-points may change the gradient by up to a quarter, or by 0.04 × 10²¹ V/m² where it is small.", "The remaining notes are on the crystal's structure and ground state.", "Its volume ends 9% larger and its cell's c ends 11% longer than in the measured structure from which it began, which is beyond the usual error.", "The magnetic order is undecided, since the lowest states are too close to rank with confidence.", "r²SCAN puts the filled 5f levels of americium too high and the empty ones too low, which can close a gap, and then makes its magnetic order unreliable. Such salts are usually insulators, so the real crystal may well have a gap.", "Spin–orbit coupling takes the ground state's density of states at the Fermi level from 0.31 to 1.14 per eV per atom. So large a change may come from a sharp peak, and is then unreliable."]}, "run_times": {"this_property": ["r²SCAN single point with electric field gradients, 2 runs (6 atoms, spin-polarised): 36 s (1,440 k-points) and 88 s (3,072 k-points) on 16 vCPUs (AMD EPYC).", "r²SCAN single point (6 atoms, 648 k-points, spin-polarised): 53 s on 4 vCPUs (AMD EPYC).", "Together these used 37 vCPU-minutes."]}}